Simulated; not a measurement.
{"reaction": "Sr(OiPr)2 → SrH(OiPr) + Me2CO", "what": "β-Hydride elimination from OiPr in diisopropoxostrontium, in the gas", "ligands": {"OiPr": "isopropoxo"}, "about": "Each species is calculated as one uncharged molecule in vacuum, in its lowest form found, whatever its form in a real solid, liquid or vapour. Molecules are chosen to fill series, and some have never been made.", "series": ["β-Hydride elimination from OiPr in M(OiPr)2, in the gas", "β-Hydride elimination from X in SrX2, in the gas"], "method": {"program": "The DFT code, in Gaussian basis sets, with all electrons and scalar relativity (X2C).", "structures": "Shapes, conformers and spins were searched with the learned potential OrbMol-v2. The lowest few of each spin were then relaxed in PBE0-D3(BJ), which also gave the harmonic vibrations. That used x2c-TZVPPall on C and H, and the energies' basis on other atoms.", "energies": "Single points on those structures, each with a search for lower electronic states, in x2c-TZVPPall (quadruple zeta from K on) with added diffuse functions, and with no counterpoise correction. Open shells are unrestricted, and so is a singlet where that lowers it. Each species has the spin that is lowest in ωB97M-V, which is the main method. ωB97M(2) is a double hybrid.", "CCSD(T)": "On restricted Hartree–Fock orbitals, in x2c-TZVPPall, plus MP2's change on going to x2c-QZVPPall with added diffuse functions. Hf to Hg instead have cc-pwCVTZ-PP and cc-pwCVQZ-PP, with core potentials. The valence is correlated, with any shells just under it, and the rest is frozen. It isn't extrapolated to a complete basis.", "thermal_terms": "An ideal gas at 1 bar, of rigid rotors with PBE0-D3(BJ)'s unscaled harmonic vibrations. The entropy of modes under about 100 cm⁻¹ is damped by Grimme's formula. Only one conformer counts, so entropies and free energies of floppy molecules are rough. All the methods share these terms, and the spin–orbit shift.", "charges_and_bond_orders": "Intrinsic charges and spin populations come from the DFT code's own form of intrinsic atomic orbitals, and bond orders are Wiberg–Mayer indices in similar orbitals.", "spin_orbit_coupling": "Its shift is that of self-consistent two-component PBE0, in a triple-zeta basis with spin–orbit core potentials on heavy atoms. A light degenerate radical has its first-order lowering instead, and a free F, Cl or Br atom has its hydride's shift plus that lowering (an atom's from the DFT code's built-in PBE atom)."}, "check_against_measurements": "This kind of step is unchecked, as the check had no such case. On 16 measured enthalpies of reductive elimination (of H2, CH4, SiH4 or a halogen, mostly from groups 13 and 14), ωB97M-V is off by a mean of 11 kJ/mol (3.7%), and passes the marks that were set beforehand.", "check_of_the_search": "Of 139 random reactions that were searched again, with 2.5 times the effort and other random starts, 0 of 263 species and 2 of 32 saddles came out over 4 kJ/mol lower. The largest fall in a barrier was 41 kJ/mol (13%). The reaction enthalpies moved by a mean of 0.1 kJ/mol (0.04%). That leaves out 1 whose repeat hadn't ended.", "products_less_reactants": {"enthalpy_at_298_K_kJ_per_mol": {"ωB97M-V": 203.2, "PBE0-D3(BJ)": 211.1, "r²SCAN-D4": 211.0, "ωB97M(2)": 211.0, "CCSD(T)": 216.9}, "agreement": "The 5 values agree on its sign. They span 14 kJ/mol, or 7% of ωB97M-V's.", "its_parts_kJ_per_mol": {"ωB97M-V electronic energy": 226.1, "spin–orbit shift": 0.0, "PBE0-D3(BJ) zero-point energy": -25.8, "heating to 298 K": 2.9}, "PBE0-D3(BJ)_entropy_at_298_K_J_per_mol_K": 181, "ωB97M-V_Gibbs_energy_at_1_bar_kJ_per_mol": {"298 K": 149, "500 K": 111, "700 K": 72}, "D3(BJ)_dispersion's_part_of_PBE0's_value_kJ_per_mol": 7.2}, "barrier": {"path": "One step, in the reactant's spin, in which a hydrogen moves from the ligand's β carbon to the centre, through a four-membered ring. No other mechanism was searched, and one may be faster.", "search": "It's the lowest found in 32 tries with the learned potential OrbMol-v2, refined in ωB97M-V. Only the potential's own saddle, which lies close by, was followed downhill to both sides. ", "check_against_measurements": "This reaction counts as unchecked, as the check had too few cases like it. A check on 9 measured activation energies (of β-hydride elimination from alkyls of B, Al and Ga, and of the decay of SiH4, Si2H6 and GeH4) missed its marks, as only 5 gave a saddle in PBE0. With ωB97M-V added for such saddles, 9 of the same cases give one, and ωB97M-V is off by a mean of 10 kJ/mol (6.3%), and most on Si2H6, whose saddle lies under its products. Its changes between like molecules are 83% off, and too few are clear for a verdict.", "notes": ["PBE0-D3(BJ) gave no saddle here that could be followed down to both sides, so for this barrier the structures and vibrations of the saddle and the reactants are ωB97M-V's.", "In enthalpy the saddle lies below the separate products, so parting those takes more than this barrier."], "from_the_separate_reactants_to_the_saddle_without_tunnelling": {"enthalpy_at_298_K_kJ_per_mol": {"ωB97M-V": 117.9, "PBE0-D3(BJ)": 124.9, "r²SCAN-D4": 119.6, "ωB97M(2)": 125.8, "CCSD(T)": 128.1}, "agreement": "The 5 values agree on its sign. They span 10 kJ/mol, or 9% of ωB97M-V's.", "its_parts_kJ_per_mol": {"ωB97M-V electronic energy": 137.6, "spin–orbit shift": 0.0, "ωB97M-V zero-point energy": -20.8, "heating to 298 K": 1.1}, "ωB97M-V_entropy_at_298_K_J_per_mol_K": 1, "ωB97M-V_Gibbs_energy_at_1_bar_kJ_per_mol": {"298 K": 118, "500 K": 118, "700 K": 117}, "D3(BJ)_dispersion's_part_of_PBE0's_value_kJ_per_mol": -0.9}, "saddle_in_ωB97M-V_with_PBE0's_charges_and_orders": {"imaginary_wavenumber_cm⁻¹": 126, "breaking": [{"bond": "C–H", "length_Å": 2.494, "order": 0.11}, {"bond": "Sr–O", "length_Å": 2.466, "order": 0.1}], "forming": [{"bond": "Sr–H", "length_Å": 2.265, "order": 0.36}], "moving_hydrogen's_intrinsic_charge_e": -0.7, "centre's_intrinsic_charge_e": 1.77, "atoms_Å": "Sr 0.000 0.000 0.000; C -1.909 3.386 -0.624; C -2.354 2.063 -0.077; C -3.677 1.544 -0.550; O -1.747 1.519 0.849; H -0.896 3.613 -0.306; H -1.970 3.382 -1.708; H -2.585 4.156 -0.241; H -1.090 0.801 -1.817; H -3.703 1.530 -1.636; H -3.861 0.548 -0.158; H -4.459 2.222 -0.194; C 4.272 -0.228 -0.117; C 3.318 -1.007 0.783; C 3.505 -2.510 0.591; O 2.001 -0.641 0.536; H 4.138 0.844 0.031; H 4.059 -0.457 -1.164; H 5.315 -0.477 0.086; H 3.580 -0.771 1.828; H 4.526 -2.822 0.816; H 2.824 -3.059 1.243; H 3.280 -2.778 -0.444"}}, "rates": {"method": "Transition-state theory for this one path, with no tunnelling or recrossing. It's capped where the step or its reverse would outrun the collisions of hard spheres 5 Å across. It's the forward rate alone, in the high-pressure limit, so a small molecule at a reactor's pressure can be far slower, and a surface far faster. The rates aren't checked against measurements, and an error of 10 kJ/mol changes one 8-fold at 300 °C. The methods share their entropies, whose error can be tenfold too, and isn't in the spread.", "200 °C": {"log10_of_the_rate_per_s": {"ωB97M-V": -3.0, "PBE0-D3(BJ)": -3.9, "r²SCAN-D4": -3.9, "ωB97M(2)": -3.9, "CCSD(T)": -4.6}, "spread_across_methods_in_powers_of_ten": 1.5, "in_ωB97M-V": {"set_by": "the products' parting", "ΔH_kJ_per_mol": 203, "log10_of_the_prefactor_of_exp(−ΔH/RT)_per_s": 19.4}}, "300 °C": {"log10_of_the_rate_per_s": {"ωB97M-V": 0.9, "PBE0-D3(BJ)": 0.2, "r²SCAN-D4": 0.2, "ωB97M(2)": 0.2, "CCSD(T)": -0.3}, "spread_across_methods_in_powers_of_ten": 1.2, "in_ωB97M-V": {"set_by": "the products' parting", "ΔH_kJ_per_mol": 203, "log10_of_the_prefactor_of_exp(−ΔH/RT)_per_s": 19.4}}, "400 °C": {"log10_of_the_rate_per_s": {"ωB97M-V": 3.7, "PBE0-D3(BJ)": 3.1, "r²SCAN-D4": 3.1, "ωB97M(2)": 3.1, "CCSD(T)": 2.6}, "spread_across_methods_in_powers_of_ten": 1.1, "in_ωB97M-V": {"set_by": "the products' parting", "ΔH_kJ_per_mol": 202, "log10_of_the_prefactor_of_exp(−ΔH/RT)_per_s": 19.4}}}, "species": [{"species": "Sr(OiPr)2", "name": "diisopropoxostrontium", "formula": "C6H14O2Sr", "spin": "singlet", "starts_relaxed": {"by the learned potential": 32, "by DFT, until clearly higher": 3}, "in_PBE0-D3(BJ)": {"bonds_to_the_centre": [{"ligand": "OiPr", "count": 2, "distances_Å": {"Sr–O": 2.152}, "bond_order": 0.33, "relaxed_force_constant_N_per_m": 199, "ligand's_intrinsic_charge_e": -0.96}], "angles_degrees": {"O–Sr–O": [138]}, "centre's_charge_e": {"intrinsic": 1.92, "Bader": 1.64}, "dipole_moment_D": 4.39, "highest_filled_level_eV": -6.27, "orbital_gap_eV": 4.9, "zero_point_energy_kJ_per_mol": 507.6, "entropy_at_298_K_J_per_mol_K": 500, "strongest_harmonic_infrared_bands_[cm⁻¹,km/mol]": [[1026, 205], [1208, 487], [2913, 202], [3029, 117], [3112, 187]], "atoms_Å": "Sr 0.000 0.000 0.000; C -1.165 3.082 -2.624; C -1.974 2.522 -1.461; C -2.265 3.609 -0.434; O -1.323 1.453 -0.877; H -0.970 2.300 -3.360; H -1.685 3.903 -3.124; H -0.202 3.455 -2.260; H -2.946 2.188 -1.869; H -2.820 4.444 -0.870; H -2.851 3.200 0.392; H -1.325 3.996 -0.028; C 4.097 0.717 -0.583; C 3.486 -0.187 0.480; C 4.058 -1.596 0.384; O 2.108 -0.209 0.376; H 3.689 1.726 -0.502; H 3.859 0.332 -1.579; H 5.185 0.777 -0.489; H 3.779 0.219 1.464; H 5.144 -1.603 0.507; H 3.620 -2.234 1.155; H 3.819 -2.027 -0.592"}}, {"species": "SrH(OiPr)", "name": "hydrido(isopropoxo)strontium", "formula": "C3H8OSr", "spin": "singlet", "starts_relaxed": {"by the learned potential": 32, "by DFT, until clearly higher": 3}, "in_PBE0-D3(BJ)": {"bonds_to_the_centre": [{"ligand": "H", "count": 1, "distances_Å": {"Sr–H": 2.188}, "bond_order": 0.56, "relaxed_force_constant_N_per_m": 76, "ligand's_intrinsic_charge_e": -0.7}, {"ligand": "OiPr", "count": 1, "distances_Å": {"Sr–O": 2.121}, "bond_order": 0.34, "relaxed_force_constant_N_per_m": 217, "ligand's_intrinsic_charge_e": -0.96}], "angles_degrees": {"H–Sr–O": [130]}, "centre's_charge_e": {"intrinsic": 1.67, "Bader": 1.57}, "dipole_moment_D": 5.15, "highest_filled_level_eV": -5.51, "orbital_gap_eV": 4.0, "zero_point_energy_kJ_per_mol": 262.3, "entropy_at_298_K_J_per_mol_K": 384, "strongest_harmonic_infrared_bands_[cm⁻¹,km/mol]": [[101, 104], [197, 285], [1030, 136], [1168, 636], [1220, 130]], "atoms_Å": "Sr 0.000 0.000 0.000; H -1.647 0.441 -1.371; C 2.983 -2.776 -1.176; C 2.074 -2.821 0.044; C 2.887 -2.983 1.321; O 1.284 -1.685 0.108; H 2.389 -2.670 -2.087; H 3.658 -1.919 -1.106; H 3.588 -3.683 -1.264; H 1.432 -3.713 -0.055; H 2.225 -3.022 2.188; H 3.560 -2.130 1.443; H 3.488 -3.895 1.305"}}, {"species": "Me2CO", "name": "acetone", "formula": "C3H6O", "smiles": "CC(C)=O", "spin": "singlet"}], "run_times": ["search over shapes, conformers and spins, with the learned potential OrbMol-v2, 3 runs (10 to 23 atoms): 17 to 82 s each on 4 vCPUs (AMD EPYC, Intel Xeon).", "PBE0-D3(BJ) relaxations and vibrations, in the DFT code (23 atoms): 408 s on 8 vCPUs (AMD EPYC).", "single points in four functionals, with PBE0's charges and bond orders, in the DFT code, 3 runs (23 atoms): 169 to 216 s each on 8 vCPUs (AMD EPYC).", "PBE0-D3(BJ) relaxations and vibrations, in the DFT code, 2 runs (10 to 13 atoms): 15 to 325 s each on 4 vCPUs (AMD EPYC).", "single points in four functionals, with PBE0's charges and bond orders, in the DFT code, 2 runs (10 to 13 atoms): 29 to 186 s each on 4 vCPUs (AMD EPYC).", "PBE0 single points without and with spin–orbit coupling, in the DFT code, 3 runs (23 atoms): 14 to 18 s each on 8 vCPUs (AMD EPYC).", "CCSD(T) in a triple-zeta basis, and MP2 in a quadruple-zeta one, in the DFT code, 3 runs (23 atoms): 1,283 to 1,840 s each on 32 vCPUs (AMD EPYC, Intel Xeon).", "PBE0 single points without and with spin–orbit coupling, in the DFT code, 2 runs (10 to 13 atoms): 5 to 14 s each on 4 vCPUs (AMD EPYC).", "CCSD(T) in a triple-zeta basis, and MP2 in a quadruple-zeta one, in the DFT code (13 atoms): 89 s on 16 vCPUs (Intel Xeon).", "CCSD(T) in a triple-zeta basis, and MP2 in a quadruple-zeta one, in the DFT code (10 atoms): 11 s on 8 vCPUs (AMD EPYC).", "search for the saddle point, with the learned potential OrbMol-v2 (23 atoms): 329 s on 4 vCPUs (AMD EPYC).", "PBE0-D3(BJ) saddle search and vibrations, in the DFT code (23 atoms): 428 s on 8 vCPUs (AMD EPYC).", "ωB97M-V saddle search, relaxations and vibrations, in the DFT code (23 atoms): 446 s on 16 vCPUs (AMD EPYC)."]}